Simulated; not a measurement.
{"material": "SrHfO₃/Ba₀.₅Ca₀.₅SnO₃ on Ba₀.₅Ca₀.₅SnO₃(001)", "family": "junctions of perovskite oxides", "design": {"substrate": "Ba0.5Ca0.5SnO3", "face": "001", "first": "SrHfO3", "second": "Ba0.5Ca0.5SnO3"}, "junction": "SrHfO₃/Ba₀.₅Ca₀.₅SnO₃ on Ba₀.₅Ca₀.₅SnO₃(001)", "structure": "perovskite", "substrate": "Ba₀.₅Ca₀.₅SnO₃", "face": "(001)", "method": {"program": "dft", "version": "0.2.0 for most permittivities and relaxations of superlattices", "settings": "PAW at 520 eV. Each layer is relaxed in r²SCAN as a strained bulk crystal. Its band edges are those of a dielectric-dependent hybrid, which is PBE0 with its share of exact exchange set once to the inverse of the layer's electronic permittivity in r²SCAN. r²SCAN adds the shifts from a finer k-mesh and from spin–orbit coupling. The potentials at the atoms of an r²SCAN superlattice line up the two layers, whose middles are held while the interfaces relax, and the barriers are the mean of its two interfaces'."}, "check_against_measurements": {"summary": "The barrier for holes was compared with five measured junctions (Schafranek et al., 2011; Treske et al., 2015; Baniecki et al., 2017; Kim et al., 2019; Hoffmann et al., 2026), which are too few for a verdict. Two of the five are photoemission values that their authors think 0.3 and 0.4 eV too small, and two more junctions were left out since laboratories disagree. Its mean error was 0.58 eV in a value, more than the measured values' mean size of 0.34 eV, and 0.43 eV in a change between two junctions, which beats predicting no change (0.73 eV) only through one of the five. Two barriers calculated as 1.1 eV were measured as 0.16 and 0.30 eV, and one calculated as −0.54 eV as 0.15 eV. HSE06, which hadn't been chosen beforehand, did better on the same five, with 0.37 eV in a value and 0.16 eV in a change. The barrier for electrons did worse than predicting no change, with a mean error of 1.2 eV on six junctions, whose values were derived from valence offsets and gaps, or from tunnelling fits that their authors call underestimates (Kim et al., 2017 and 2019; Cho et al., 2021). Alloys and the gaps are unchecked.", "properties": {"barrier for holes": {"bar": "missed, with too few cases, an error in a change of 0.43 eV, against a bar of 0.35 and 0.73 for predicting no change, and an error in a value of 0.58 eV, against a bar of 0.17", "least_change_taken_as_resolved": "0.75 eV"}}, "failed": {"barrier for electrons": "an error in a change of 0.83 eV, against a bar of 0.13 and 0.27 for predicting no change"}}, "warnings": "An alloy is one small ordered cell, the interfaces are undoped, and the atoms don't vibrate. Whether a layer could be grown, or would relax its strain, separate or take another structure, is untested. Each bulk layer keeps a centre of inversion, so a ferroelectric is calculated unpolarised. The superlattice's free planes can polarise. In five junctions with a titanate, barring their moves in the plane changed the r²SCAN line-up by up to 0.05 eV. Relaxed in the DFT code's r²SCAN, eleven alloys' lattice constants lay from 0.1% below to 0.8% above the interpolated ones, so an alloy's strains can be out by that much. Two B cations in equal amounts are in rock-salt order, whose gap may be far from a random alloy's. The layers share an AO plane at one interface and a BO₂ plane at the other, and the barriers are the mean of the two. Those planes leave no charge even where the cations' valences differ, so any electron gas is left out.", "definitions": "The barrier for electrons is the second layer's conduction edge less the first's, and that for holes is the first's valence edge less the second's. Of the four methods, the last is the result, and the only one that the check against measurements speaks of. The substrate only sets the lattice in the plane. Strain is positive under tension, against a lattice that in an alloy is interpolated linearly between calculated ones.", "barriers_from_the_first_layer_into_the_second_eV": {"r²SCAN": {"electrons": -2.417, "holes": 0.178}, "HSE06": {"electrons": -2.641, "holes": 0.224}, "dielectric-dependent hybrid": {"electrons": -2.689, "holes": 0.207}, "that hybrid with spin–orbit coupling": {"electrons": -2.626, "holes": 0.248}}, "calculated_alignment": "staggered (type II)", "layers": [{"material": "SrHfO₃", "is_an_ordered_model_of_an_alloy": false, "strains_along_the_cell_vectors_in_the_plane_percent": [-1.09, -1.09], "principal_strains_in_the_plane_percent": [-1.09, -1.09], "strain_along_the_growth_percent": 0.67, "mean_bonds_A": {"Hf–O": 2.074}, "mean_B_O_B_angles_degrees": {"in the plane": 156.3, "across the plane": 159.1}, "electronic_permittivity_r2scan": 4.09, "share_of_exact_exchange": 0.245, "orbitals_of_the_edges_r2scan": {"valence": {"O 2p": 0.978, "Hf 5p": 0.009, "Hf 4f": 0.01}, "conduction": {"O 2p": 0.024, "Hf 5d": 0.975}}, "gap_eV": {"r²SCAN": 4.7, "HSE06": 5.784, "dielectric-dependent hybrid": 6.484, "that hybrid with spin–orbit coupling": 6.383}, "structure_before_relaxing_A": {"symbols": ["O", "O", "O", "O", "O", "O", "O", "O", "O", "O", "O", "O", "Hf", "Hf", "Hf", "Hf", "Sr", "Sr", "Sr", "Sr"], "cell": [[5.717, 0.0, 0.0], [0.0, 5.717, 0.0], [0.0, 0.0, 8.227927]], "positions": [[1.286325, 1.572175, -0.205702], [4.144825, 1.286325, 0.205702], [1.572175, 4.430675, -0.205702], [4.430675, 4.144825, 0.205702], [0.285845, 0.0, 2.056982], [2.572655, 2.8585, 2.056982], [1.286325, 1.572175, 4.319665], [4.144825, 1.286325, 3.908261], [1.572175, 4.430675, 4.319665], [4.430675, 4.144825, 3.908261], [-0.285845, 0.0, 6.170945], [3.144345, 2.8585, 6.170945], [0.0, 0.0, 0.0], [2.8585, 2.8585, 0.0], [0.0, 0.0, 4.113963], [2.8585, 2.8585, 4.113963], [2.8585, 0.0, 2.056982], [0.0, 2.8585, 2.056982], [2.8585, 0.0, 6.170945], [0.0, 2.8585, 6.170945]]}, "structure_after_relaxing_A": {"symbols": ["O", "O", "O", "O", "O", "O", "O", "O", "O", "O", "O", "O", "Hf", "Hf", "Hf", "Hf", "Sr", "Sr", "Sr", "Sr"], "cell": [[5.717, 0.0, 0.0], [0.0, 5.717, 0.0], [0.0, 0.0, 8.228898]], "positions": [[1.20406, 1.654805, 7.947761], [4.06256, 1.203695, 0.281137], [1.65444, 4.513305, 7.947761], [4.51294, 4.062195, 0.281137], [0.370136, 0.081303, 2.057224], [2.488364, 2.939803, 2.057224], [1.20406, 1.654805, 4.395586], [4.06256, 1.203695, 3.833312], [1.65444, 4.513305, 4.395586], [4.51294, 4.062195, 3.833312], [5.346864, -0.081303, 6.171673], [3.228636, 2.777197, 6.171673], [0.0, -0.0, 0.0], [2.8585, 2.8585, 0.0], [0.0, 0.0, 4.114449], [2.8585, 2.8585, 4.114449], [2.883881, -0.150726, 2.057224], [-0.025381, 2.707774, 2.057224], [2.833119, 0.150726, 6.171673], [0.025381, 3.009226, 6.171673]]}}, {"material": "Ba₀.₅Ca₀.₅SnO₃", "is_an_ordered_model_of_an_alloy": true, "strains_along_the_cell_vectors_in_the_plane_percent": [0.0, 0.0], "principal_strains_in_the_plane_percent": [0.0, 0.0], "strain_along_the_growth_percent": 0.81, "mean_bonds_A": {"Sn–O": 2.065}, "mean_B_O_B_angles_degrees": {"in the plane": 159.3, "across the plane": 157.4}, "electronic_permittivity_r2scan": 4.14, "share_of_exact_exchange": 0.241, "orbitals_of_the_edges_r2scan": {"valence": {"O 2p": 0.985, "Ba 5p": 0.012}, "conduction": {"O 2s": 0.235, "O 2p": 0.198, "Sn 5s": 0.473, "Ba 5s": 0.005, "Ba 6s": 0.048, "Ca 4s": 0.038}}, "gap_eV": {"r²SCAN": 2.462, "HSE06": 3.368, "dielectric-dependent hybrid": 4.002, "that hybrid with spin–orbit coupling": 4.005}, "structure_before_relaxing_A": {"symbols": ["O", "O", "O", "O", "O", "O", "O", "O", "O", "O", "O", "O", "Sn", "Sn", "Sn", "Sn", "Ba", "Ca", "Ba", "Ca"], "cell": [[5.717, 0.0, 0.0], [0.0, 5.717, 0.0], [0.0, 0.0, 8.086]], "positions": [[1.286325, 1.572175, -0.202126], [4.144825, 1.286325, 0.202126], [1.572175, 4.430675, -0.202126], [4.430675, 4.144825, 0.202126], [0.285883, 0.0, 2.0215], [2.572617, 2.8585, 2.0215], [1.286325, 1.572175, 4.245126], [4.144825, 1.286325, 3.840874], [1.572175, 4.430675, 4.245126], [4.430675, 4.144825, 3.840874], [-0.285883, 0.0, 6.0645], [3.144383, 2.8585, 6.0645], [0.0, 0.0, 0.0], [2.8585, 2.8585, 0.0], [0.0, 0.0, 4.043], [2.8585, 2.8585, 4.043], [2.8585, 0.0, 2.0215], [0.0, 2.8585, 2.0215], [2.8585, 0.0, 6.0645], [0.0, 2.8585, 6.0645]]}, "structure_after_relaxing_A": {"symbols": ["O", "O", "O", "O", "O", "O", "O", "O", "O", "O", "O", "O", "Sn", "Sn", "Sn", "Sn", "Ba", "Ca", "Ba", "Ca"], "cell": [[5.717, 0.0, 0.0], [0.0, 5.717, 0.0], [0.0, 0.0, 8.15131]], "positions": [[1.188573, 1.669909, 7.783559], [4.117809, 1.259318, 0.001447], [1.599191, 4.457682, 8.149864], [4.528427, 4.047091, 0.367752], [0.172769, 0.368871, 2.037828], [2.488313, 2.687357, 2.037828], [1.188573, 1.669909, 4.443407], [4.117809, 1.259318, 4.074209], [1.599191, 4.457682, 4.077102], [4.528427, 4.047091, 3.707904], [5.544231, -0.368871, 6.113483], [3.228687, 3.029643, 6.113483], [-0.0, 0.0, -0.0], [2.8585, 2.8585, -0.0], [-0.0, 0.0, 4.075655], [2.8585, 2.8585, 4.075655], [2.915567, -0.057681, 2.037828], [0.082565, 2.774778, 2.037828], [2.801433, 0.057681, 6.113483], [-0.082565, 2.942222, 6.113483]]}}], "superlattice": {"thicknesses_A": {"Ba₀.₅Ca₀.₅SnO₃": 22.4, "SrHfO₃": 26.7}, "atoms_held": [1, 3, 6, 8, 11, 14, 17, 20, 23, 26, 29, 31, 34, 36, 39, 42, 45, 48, 51, 53, 56, 59, 63, 66, 70, 73, 76, 79, 82, 85, 89, 92, 95, 98, 102, 105, 108, 111, 115, 118], "structure_before_relaxing_A": {"symbols": ["O", "O", "O", "O", "O", "O", "O", "O", "O", "O", "O", "O", "O", "O", "O", "O", "O", "O", "O", "O", "O", "O", "O", "O", "O", "O", "O", "O", "O", "O", "O", "O", "O", "Sn", "Sn", "Sn", "Sn", "Sn", "Sn", "Sn", "Sn", "Sn", "Sn", "Sn", "Ba", "Ba", "Ba", "Ca", "Ca", "Ca", "Ba", "Ba", "Ca", "Ca", "Ca", "O", "O", "O", "O", "O", "O", "O", "O", "O", "O", "O", "O", "O", "O", "O", "O", "O", "O", "O", "O", "O", "O", "O", "O", "O", "O", "O", "O", "O", "O", "O", "O", "O", "O", "O", "O", "O", "O", "O", "Hf", "Hf", "Hf", "Hf", "Hf", "Hf", "Hf", "Hf", "Hf", "Hf", "Hf", "Hf", "Hf", "Sr", "Sr", "Sr", "Sr", "Sr", "Sr", "Sr", "Sr", "Sr", "Sr", "Sr", "Sr", "Sr"], "cell": [[5.717, 0.0, 0.0], [0.0, 5.717, 0.0], [0.0, 0.0, 49.160021]], "positions": [[1.188573, 1.669909, 48.79227], [1.188573, 1.669909, 7.783559], [1.188573, 1.669909, 15.934869], [4.117809, 1.259318, 8.152757], [4.117809, 1.259318, 16.304067], [1.599191, 4.457682, 49.158575], [1.599191, 4.457682, 8.149864], [1.599191, 4.457682, 16.301174], [4.528427, 4.047091, 8.519062], [4.528427, 4.047091, 16.670372], [0.172769, 0.368871, 2.037828], [0.172769, 0.368871, 10.189138], [0.172769, 0.368871, 18.340448], [2.488313, 2.687357, 2.037828], [2.488313, 2.687357, 10.189138], [2.488313, 2.687357, 18.340448], [1.188573, 1.669909, 4.443407], [1.188573, 1.669909, 12.594717], [1.188573, 1.669909, 20.746027], [4.117809, 1.259318, 4.074209], [4.117809, 1.259318, 12.225519], [4.117809, 1.259318, 20.376829], [1.599191, 4.457682, 4.077102], [1.599191, 4.457682, 12.228412], [1.599191, 4.457682, 20.379722], [4.528427, 4.047091, 3.707904], [4.528427, 4.047091, 11.859214], [4.528427, 4.047091, 20.010524], [5.544231, 5.348129, 6.113483], [5.544231, 5.348129, 14.264793], [3.228687, 3.029643, 6.113483], [3.228687, 3.029643, 14.264793], [3.228687, 3.029643, 22.416103], [-0.0, -0.0, -0.0], [-0.0, -0.0, 8.15131], [-0.0, -0.0, 16.30262], [2.8585, 2.8585, 8.15131], [2.8585, 2.8585, 16.30262], [-0.0, -0.0, 4.075655], [-0.0, -0.0, 12.226965], [-0.0, -0.0, 20.378275], [2.8585, 2.8585, 4.075655], [2.8585, 2.8585, 12.226965], [2.8585, 2.8585, 20.378275], [2.915567, 5.659319, 2.037828], [2.915567, 5.659319, 10.189138], [2.915567, 5.659319, 18.340448], [0.082565, 2.774778, 2.037828], [0.082565, 2.774778, 10.189138], [0.082565, 2.774778, 18.340448], [2.801433, 0.057681, 6.113483], [2.801433, 0.057681, 14.264793], [5.634435, 2.942222, 6.113483], [5.634435, 2.942222, 14.264793], [5.634435, 2.942222, 22.416103], [1.20406, 1.654805, 24.19219], [1.20406, 1.654805, 32.421088], [1.20406, 1.654805, 40.649986], [4.06256, 1.203695, 24.754464], [4.06256, 1.203695, 32.983362], [4.06256, 1.203695, 41.21226], [4.06256, 1.203695, 0.281137], [1.65444, 4.513305, 24.19219], [1.65444, 4.513305, 32.421088], [1.65444, 4.513305, 40.649986], [4.51294, 4.062195, 24.754464], [4.51294, 4.062195, 32.983362], [4.51294, 4.062195, 41.21226], [4.51294, 4.062195, 0.281137], [0.370136, 0.081303, 26.530551], [0.370136, 0.081303, 34.759449], [0.370136, 0.081303, 42.988347], [2.488364, 2.939803, 26.530551], [2.488364, 2.939803, 34.759449], [2.488364, 2.939803, 42.988347], [1.20406, 1.654805, 28.868913], [1.20406, 1.654805, 37.097811], [1.20406, 1.654805, 45.326709], [4.06256, 1.203695, 28.306639], [4.06256, 1.203695, 36.535537], [4.06256, 1.203695, 44.764435], [1.65444, 4.513305, 28.868913], [1.65444, 4.513305, 37.097811], [1.65444, 4.513305, 45.326709], [4.51294, 4.062195, 28.306639], [4.51294, 4.062195, 36.535537], [4.51294, 4.062195, 44.764435], [5.346864, 5.635697, 22.416102], [5.346864, 5.635697, 30.645], [5.346864, 5.635697, 38.873898], [5.346864, 5.635697, 47.102796], [3.228636, 2.777197, 30.645], [3.228636, 2.777197, 38.873898], [3.228636, 2.777197, 47.102796], [-0.0, -0.0, 24.473327], [-0.0, -0.0, 32.702225], [-0.0, -0.0, 40.931123], [2.8585, 2.8585, 24.473327], [2.8585, 2.8585, 32.702225], [2.8585, 2.8585, 40.931123], [2.8585, 2.8585, 0.0], [-0.0, -0.0, 28.587776], [-0.0, -0.0, 36.816674], [-0.0, -0.0, 45.045572], [2.8585, 2.8585, 28.587776], [2.8585, 2.8585, 36.816674], [2.8585, 2.8585, 45.045572], [2.883881, 5.566274, 26.530551], [2.883881, 5.566274, 34.759449], [2.883881, 5.566274, 42.988347], [5.691619, 2.707774, 26.530551], [5.691619, 2.707774, 34.759449], [5.691619, 2.707774, 42.988347], [2.833119, 0.150726, 22.416102], [2.833119, 0.150726, 30.645], [2.833119, 0.150726, 38.873898], [2.833119, 0.150726, 47.102796], [0.025381, 3.009226, 30.645], [0.025381, 3.009226, 38.873898], [0.025381, 3.009226, 47.102796]]}, "structure_after_relaxing_A": {"symbols": ["O", "O", "O", "O", "O", "O", "O", "O", "O", "O", "O", "O", "O", "O", "O", "O", "O", "O", "O", "O", "O", "O", "O", "O", "O", "O", "O", "O", "O", "O", "O", "O", "O", "Sn", "Sn", "Sn", "Sn", "Sn", "Sn", "Sn", "Sn", "Sn", "Sn", "Sn", "Ba", "Ba", "Ba", "Ca", "Ca", "Ca", "Ba", "Ba", "Ca", "Ca", "Ca", "O", "O", "O", "O", "O", "O", "O", "O", "O", "O", "O", "O", "O", "O", "O", "O", "O", "O", "O", "O", "O", "O", "O", "O", "O", "O", "O", "O", "O", "O", "O", "O", "O", "O", "O", "O", "O", "O", "O", "Hf", "Hf", "Hf", "Hf", "Hf", "Hf", "Hf", "Hf", "Hf", "Hf", "Hf", "Hf", "Hf", "Sr", "Sr", "Sr", "Sr", "Sr", "Sr", "Sr", "Sr", "Sr", "Sr", "Sr", "Sr", "Sr"], "cell": [[5.717, 0.0, 0.0], [0.0, 5.717, 0.0], [0.0, 0.0, 49.160021]], "positions": [[1.290298, 1.562454, 48.845281], [1.188573, 1.669909, 7.783559], [1.174166, 1.66638, 15.950789], [4.117809, 1.259318, 8.152757], [4.114363, 1.25312, 16.366778], [1.642203, 4.466719, 48.940651], [1.599191, 4.457682, 8.149864], [1.600064, 4.452354, 16.268911], [4.528427, 4.047091, 8.519062], [4.52331, 4.033452, 16.66011], [0.205129, 0.318707, 2.044103], [0.172769, 0.368871, 10.189138], [0.214466, 0.311876, 18.354072], [2.475719, 2.742086, 2.047884], [2.488313, 2.687357, 10.189138], [2.447858, 2.736804, 18.363452], [1.160052, 1.679001, 4.44081], [1.188573, 1.669909, 12.594717], [1.225523, 1.638436, 20.779109], [4.106795, 1.257703, 4.014794], [4.117809, 1.259318, 12.225519], [4.083468, 1.185798, 20.339163], [1.59437, 4.46266, 4.113167], [1.599191, 4.457682, 12.228412], [1.67002, 4.483036, 20.624647], [4.518753, 4.0417, 3.72949], [4.528427, 4.047091, 11.859214], [4.606275, 3.978878, 19.984655], [5.527815, 5.359049, 6.117512], [5.544231, 5.348129, 14.264793], [3.230836, 3.01203, 6.113408], [3.228687, 3.029643, 14.264793], [3.324499, 2.916856, 22.410972], [0.014659, -0.023167, -0.018589], [0.0, 0.0, 8.15131], [-0.002434, -0.019577, 16.310962], [2.8585, 2.8585, 8.15131], [2.847064, 2.851843, 16.313234], [-0.008638, -0.010023, 4.076926], [0.0, 0.0, 12.226965], [0.013176, -0.014611, 20.406391], [2.841462, 2.85842, 4.077226], [2.8585, 2.8585, 12.226965], [2.895073, 2.845961, 20.406499], [2.903311, 5.64566, 2.007443], [2.915567, 5.659319, 10.189138], [2.9074, 5.622598, 18.380642], [0.054426, 2.719159, 2.13179], [0.082565, 2.774778, 10.189138], [0.048997, 2.708996, 18.289333], [2.800926, 0.063558, 6.107705], [2.801433, 0.057681, 14.264793], [5.634429, 2.953332, 6.125348], [5.634435, 2.942222, 14.264793], [5.719435, 3.02286, 22.335783], [1.144932, 1.724418, 24.048154], [1.20406, 1.654805, 32.421088], [1.2036, 1.653981, 40.64284], [4.030415, 1.189368, 24.6703], [4.06256, 1.203695, 32.983362], [4.059889, 1.195699, 41.201871], [4.130013, 1.218514, 0.028577], [1.691064, 4.565848, 24.273263], [1.65444, 4.513305, 32.421088], [1.657928, 4.512814, 40.665542], [4.507834, 4.079358, 24.781267], [4.51294, 4.062195, 32.983362], [4.517673, 4.056861, 41.214185], [4.584954, 4.01106, 0.37534], [0.361852, 0.14393, 26.503002], [0.370136, 0.081303, 34.759449], [0.357443, 0.103663, 42.991071], [2.494862, 2.882596, 26.505515], [2.488364, 2.939803, 34.759449], [2.50005, 2.900622, 42.985095], [1.205252, 1.658231, 28.874197], [1.20406, 1.654805, 37.097811], [1.207366, 1.64711, 45.351873], [4.060572, 1.202682, 28.314957], [4.06256, 1.203695, 36.535537], [4.0585, 1.185393, 44.83196], [1.656404, 4.517175, 28.824502], [1.65444, 4.513305, 37.097811], [1.680239, 4.524705, 45.248124], [4.51145, 4.069523, 28.277934], [4.51294, 4.062195, 36.535537], [4.522721, 4.047946, 44.73925], [5.384561, 5.428145, 22.405565], [5.355312, 5.629369, 30.635498], [5.346864, 5.635697, 38.873898], [5.393706, 5.528512, 47.103739], [3.224233, 2.790258, 30.636708], [3.228636, 2.777197, 38.873898], [3.197147, 2.90185, 47.098943], [0.003492, 0.003597, 24.44638], [0.0, 0.0, 32.702225], [0.000196, -0.000206, 40.930433], [2.85187, 2.873035, 24.443396], [2.8585, 2.8585, 32.702225], [2.862544, 2.853679, 40.929284], [2.89085, 2.840497, -0.018816], [0.001709, 0.009067, 28.571853], [0.0, 0.0, 36.816674], [0.008742, -0.021148, 45.047488], [2.860083, 2.855917, 28.571335], [2.8585, 2.8585, 36.816674], [2.859244, 2.855481, 45.039601], [2.894223, 5.565248, 26.508649], [2.883881, 5.566274, 34.759449], [2.886685, 5.565646, 42.996295], [5.693796, 2.722342, 26.50334], [5.691619, 2.707774, 34.759449], [5.702256, 2.703601, 42.985007], [2.839456, 0.143418, 22.438793], [2.831769, 0.14762, 30.629788], [2.833119, 0.150726, 38.873898], [2.835276, 0.116779, 47.080159], [0.025153, 3.010461, 30.638659], [0.025381, 3.009226, 38.873898], [0.016745, 2.953227, 47.145785]]}}, "run_times": ["r²SCAN relaxation of a strained layer in the DFT code, 4 runs (20 atoms): 73 to 105 s each on 16 vCPUs (AMD EPYC, Intel Xeon).", "r²SCAN bands and permittivity of a strained layer in the DFT code, 2 runs (20 atoms): 135 to 231 s each on 16 vCPUs (AMD EPYC, Intel Xeon).", "r²SCAN, HSE06, dielectric-dependent hybrid and spin–orbit levels of a strained layer in the DFT code, 2 runs (20 atoms): 137 to 655 s each on 16 vCPUs (AMD EPYC, Intel Xeon).", "r²SCAN relaxation of the superlattice (120 atoms): 472 s on 16 vCPUs (Intel Xeon)."]}